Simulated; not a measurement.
{"film": "amorphous In–W oxide (In:W = 5:1)", "atoms_in_a_cell": {"In": 50, "W": 10, "O": 105}, "method": "Plane-wave PAW calculations in our DFT code, on periodic amorphous cells of 52 to 72 metal atoms, which a learned potential quenched and r²SCAN relaxed. The other methods are single points there, and the nuclei are at rest. DD-PBE0 has 1/ε∞ of exact exchange, and HISS is a double range-separated hybrid. DD-RSH-CAM has Thomas and Fermi's range here, counting any filled outer d shells, which isn't fitted to ε(q) as the published method's is. In the gaps that share is 0.258 and that range 1.25 Å⁻¹, while for ε∞ DD-PBE0's share is 1.11 over r²SCAN's ε∞ of the cell. The structures are from the one k-point (¼, ¼, ¼), and the levels and masses from a 2×2×2 mesh that includes Γ. Permittivities are by perturbation theory, with the field on a shifted 2×2×2 mesh in r²SCAN, and at that one k-point in DD-PBE0, which lowered a hybrid's ε∞ by 1% in a cell of InGaZnO₄. The middle of the smooth cutoff is at 540 eV, or 510 in the hybrids and 570 in TASK, and the ageing's trials were at 330.", "film's_making": "The film is modelled by 6 cubic and periodic cells of 165 atoms, with no surface and no hydrogen of their own. They're fully oxidised (In at +3, W at +6), so no cation dopes them, and they have no carriers. A learned potential cooled each from a melt, at 30 K/ps from 1,900 to 700 K, at no pressure. Its cations began mixed at random, and cells so small can't show whether they would separate. r²SCAN relaxed the cells to zero pressure, though a cube keeps a shear stress, mostly of 1 to 2 GPa, and aged them: it put a vacancy (neutral, and +2) or a proton at each O, or a hydride beside each metal atom, relaxed, undid that and relaxed again, and kept forms that were over 0.04 eV lower with no O–O or metal–metal bond. A wider search can still find lower ones. A sputtered or ALD film isn't made so, and its structure may differ.", "definitions": "The gap is from the highest filled level to the lowest empty one. The former is a localised tail state, so it isn't a Tauc gap. An edge's zero is the electrostatic potential within 0.5 Å of the O nuclei, less the free atom's, as a mean. It depends on the PAW datasets, so only changes between films in one method mean anything. Those aren't band offsets, since the zero moves with O's neighbours, as a core level does. The mass is the mean of three at the conduction band's minimum, with no carriers. The ions' part is harmonic and at fixed strain, and one soft mode can raise it greatly, so a film's is its cells' median. A metal atom is bonded to each O within 2.65 Å for In and 2.55 Å for W. The number of atoms that a state is spread over is the inverse of the sum of their shares' squares. Bragg strength is the mean of the three largest |⟨exp(ik·r)⟩|², and crystal-like atoms are counted by Steinhardt's q₆, each for the more ordered of the cations and the anions. A cell that passed 0.35 or 25% was dropped.", "known_errors": "The following tests are of the same methods in amorphous In–Ga–Zn oxides, and not in this film. In one cell of InGaZnO₄, Γ alone gave gaps within 0.05 eV (1.1%) of this mesh's in r²SCAN, TASK, HSE06, PBE0, DD-RSH-CAM and G₀W₀, and finer meshes raised r²SCAN's ε∞ by 0.4%. G₀W₀'s gap there, at Γ, was 21% wider from HSE06 than from r²SCAN. Before any ageing, eight cells of InGaZnO₄ that were three times as large had mean gaps at Γ 11 ± 4% narrower in r²SCAN and 7 ± 2% in HSE06 than eight of 168 atoms (with standard errors). So the gap isn't converged in size, probably since a larger cell holds a deeper tail state. In r²SCAN those cells were 1.3 ± 0.8% denser, and their mean bonds 0.1 to 0.2% longer. For ten cells drawn at random across the films, r²SCAN in VASP (at 600 eV, with its own PAW datasets) gave gaps at Γ 1.2 to 2.7% narrower than our DFT code's, and pressures of 0.8 to 1.1 GPa, which our DFT code's stiffnesses turn into 0.8 to 1.2% more volume. With harder datasets, at 750 eV and Γ alone, one of them had −0.6 GPa.", "lab_check": "Measured amorphous oxides with Sn, Si or Mg were compared with the nearest of our films, or with a mean of two. Films with W, Al, Hf or any other added cation weren't checked, nor were any masses, edges or permittivities. Four densities, of In–Si and In–Sn oxides, were 7.2% off in r²SCAN (root mean square), and their changes by 60% of the measured ones, which misses our bars of 5 and 50%. In–Si's three were 5 to 9% too high and In–Sn's 4% too low, but they were measured in different ways. With no bar set, ours were 16 and 21% denser than an ALD Sn–Zn oxide and SnO₂ from solution. The peaks of nine In–O, Sn–O and Zn–O bond lengths were 0.8% off (root mean square), within our bar of 2%. Against six measured gaps of oxides with Sn or Mg, HSE06's were 17 to 45% too narrow (31% on average), which misses our bar of 15%, r²SCAN's 63% and TASK's 36%, while DD-RSH-CAM's were on average 18% too wide. HISS's and DD-PBE0's were 12 and 15% off, either way (root mean squares). No method gave the changes from film to film better than guessing none, though the papers' ways of reading a gap differ by about as much as their films do. A measured gap is an extrapolated onset, which leaves out the tail states that set these.", "cell": 4, "structure_in_r²SCAN": {"cube's_side_Å": 13.1623, "positions_Å": ["In 0.073 3.277 7.730", "In 4.769 8.084 10.107", "In 10.687 4.157 5.351", "In 5.729 4.525 9.041", "In 9.850 4.790 11.239", "In 9.619 12.119 2.489", "In 2.654 9.798 5.063", "In 1.856 7.653 2.262", "In 1.113 0.650 9.661", "In 6.870 1.462 6.892", "In 2.036 8.671 11.787", "In 11.703 5.690 2.571", "In 12.076 1.889 3.181", "In 9.923 10.992 12.120", "In 1.953 11.294 1.981", "In 6.434 10.668 4.083", "In 1.032 0.229 6.206", "In 11.828 11.711 8.041", "In 6.918 1.427 3.262", "In 10.054 0.301 5.380", "In 1.295 3.933 1.577", "In 8.520 12.473 8.686", "In 9.606 7.437 0.456", "In 7.304 10.097 0.954", "In 2.362 1.466 3.382", "In 0.321 3.678 11.056", "In 3.624 2.667 10.638", "In 0.269 11.344 11.616", "In 4.509 2.551 0.876", "In 9.151 3.822 8.214", "In 3.243 2.957 6.752", "In 12.646 11.396 4.508", "In 5.366 10.444 7.224", "In 2.227 10.512 8.499", "In 12.724 6.445 12.566", "In 11.660 5.853 8.750", "In 6.799 10.590 10.527", "In 1.087 5.214 4.675", "In 6.840 4.411 5.758", "In 7.935 6.965 10.045", "In 10.962 1.298 10.306", "In 2.195 0.708 12.794", "In 2.915 5.656 12.547", "In 4.910 12.456 1.912", "In 2.393 5.649 9.138", "In 4.035 11.506 11.789", "In 4.107 4.300 3.410", "In 4.303 12.845 5.206", "In 7.354 13.099 12.743", "In 9.892 9.091 3.696", "W 13.146 8.278 6.566", "W 7.181 3.291 11.811", "W 4.832 0.045 8.577", "W 12.527 8.794 9.726", "W 4.192 6.515 5.876", "W 8.552 9.507 7.076", "W 12.334 9.770 1.183", "W 5.429 6.795 1.230", "W 11.895 0.494 13.121", "W 8.229 4.826 2.632", "O 8.737 0.550 6.956", "O 12.368 9.728 8.013", "O 11.210 0.537 1.699", "O 1.433 1.667 7.688", "O 6.772 2.410 5.087", "O 1.638 9.383 6.846", "O 6.681 8.051 1.258", "O 9.925 4.463 3.131", "O 2.580 4.451 10.932", "O 3.317 12.065 0.546", "O 5.654 10.546 2.149", "O 0.805 4.752 12.841", "O 5.701 5.395 2.352", "O 7.431 1.515 11.524", "O 9.717 2.904 9.988", "O 0.987 7.258 5.477", "O 10.151 7.398 2.614", "O 12.372 9.385 5.328", "O 10.576 11.655 4.305", "O 12.508 3.584 2.200", "O 1.473 11.594 5.202", "O 10.996 2.126 4.915", "O 4.152 9.438 8.560", "O 2.990 7.068 10.591", "O 8.868 9.348 12.968", "O 4.146 8.256 5.525", "O 11.882 5.149 10.965", "O 4.566 4.312 5.554", "O 11.733 10.302 10.535", "O 10.524 12.944 9.013", "O 0.771 12.186 8.342", "O 10.306 0.283 12.160", "O 6.140 11.364 12.507", "O 0.448 0.819 4.074", "O 9.556 5.630 9.159", "O 0.476 4.900 9.050", "O 3.601 12.016 7.746", "O 3.196 12.651 3.154", "O 7.571 5.561 4.109", "O 5.957 6.528 9.275", "O 2.221 1.954 1.326", "O 8.641 11.905 0.661", "O 4.981 6.380 12.704", "O 12.998 8.482 2.209", "O 3.987 7.540 1.881", "O 11.175 5.945 0.585", "O 9.452 8.795 5.702", "O 11.611 8.656 13.119", "O 3.382 4.471 1.118", "O 11.854 7.090 6.962", "O 1.642 2.009 11.189", "O 11.713 11.422 13.082", "O 8.468 11.780 10.801", "O 3.919 9.467 11.619", "O 2.149 12.349 11.211", "O 8.250 10.291 3.075", "O 7.029 9.819 5.974", "O 5.594 3.163 10.565", "O 12.082 12.752 6.229", "O 3.692 3.968 8.602", "O 0.150 7.827 11.153", "O 3.224 6.396 7.344", "O 3.523 0.857 9.528", "O 7.527 4.665 10.576", "O 3.230 6.084 4.300", "O 9.698 10.837 7.515", "O 7.548 3.221 2.336", "O 5.124 11.877 9.971", "O 5.944 12.769 3.878", "O 1.465 4.074 6.371", "O 11.109 7.767 9.657", "O 1.733 7.266 0.154", "O 6.657 0.479 8.913", "O 5.928 6.319 6.277", "O 0.893 10.107 0.150", "O 0.832 5.900 2.608", "O 12.214 2.166 12.674", "O 6.093 3.635 0.002", "O 9.155 6.704 11.712", "O 2.368 9.503 3.049", "O 8.459 8.216 8.253", "O 11.344 4.081 7.442", "O 7.015 3.498 7.771", "O 8.180 5.877 1.199", "O 5.767 12.610 6.791", "O 4.533 10.762 5.233", "O 10.774 10.213 2.067", "O 0.440 13.036 0.391", "O 6.701 8.602 10.740", "O 8.773 3.632 12.615", "O 12.680 2.284 9.563", "O 12.634 0.026 11.081", "O 4.661 2.306 2.936", "O 2.097 3.585 3.601", "O 7.247 10.668 8.371", "O 0.504 7.793 8.533", "O 8.777 0.473 3.623", "O 6.240 0.740 1.229", "O 12.153 5.301 4.575", "O 2.946 1.201 5.441", "O 4.779 1.635 7.485", "O 4.123 1.437 12.359", "O 8.898 4.335 6.227", "O 1.191 9.928 10.225", "O 13.135 11.185 2.464"], "greatest_shear_stress_from_being_held_cubic_GPa": 1.7}, "network_in_r²SCAN": {"percent_of_atoms_by_their_number_of_bonds": {"In": {"4": 4, "5": 40, "6": 50, "7": 6}, "W": {"4": 20, "5": 30, "6": 50}, "O": {"2": 21, "3": 42, "4": 37}}, "bonds'_quartiles_Å": {"In–O": [2.101, 2.16, 2.235], "W–O": [1.792, 1.867, 1.958]}, "percent_of_linked_polyhedra_that_share": {"a corner": 68, "an edge": 31, "a face": 1}, "radius_of_a_cell's_widest_void_to_the_nuclei_Å": 2.6, "Bragg_strength": 0.26, "percent_of_crystal-like_atoms": 5, "mean_Bader_charges_e": {"In": 1.96, "W": 3.05, "O": -1.22}}, "edge_states_in_HSE06": {"highest_filled": {"atoms_that_it_is_spread_over": 6, "percent_on": {"In": 5, "W": 1, "O": 95}}, "lowest_empty": {"atoms_that_it_is_spread_over": 137, "percent_on": {"In": 42, "W": 2, "O": 55}}}, "warnings_on_these_values": ["permittivities: soft_polar_mode", "DD-PBE0's ε∞: coarse_field_mesh"], "values": {"gap, in eV": {"r²SCAN": 1.85, "TASK": 2.77, "HSE06": 2.85, "HISS": 3.75, "DD-PBE0": 3.64, "DD-RSH-CAM": 4.36}, "valence edge against a reference at the O atoms, in eV": {"r²SCAN": -10.3, "TASK": -10.8, "HSE06": -11.02, "HISS": -12.04, "DD-PBE0": -11.49, "DD-RSH-CAM": -12.2}, "conduction edge against a reference at the O atoms, in eV": {"r²SCAN": -8.44, "TASK": -8.02, "HSE06": -8.17, "HISS": -8.29, "DD-PBE0": -7.85, "DD-RSH-CAM": -7.85}, "electron's effective mass, in m₀": {"r²SCAN": 0.349, "TASK": 0.423, "HSE06": 0.36}, "optical permittivity ε∞": {"r²SCAN": 4.24, "DD-PBE0": 3.86}, "ions' part of the static permittivity": {"r²SCAN": 11.7}, "density, in g/cm³": {"r²SCAN": 6.74}, "mean In–O bond, in Å": {"r²SCAN": 2.185}, "mean W–O bond, in Å": {"r²SCAN": 1.905}, "mean number of bonds of In": {"r²SCAN": 5.58}, "mean number of bonds of W": {"r²SCAN": 5.3}, "mean number of bonds of O": {"r²SCAN": 3.16}}, "ageing_in_r²SCAN": {"trials": 598, "distinct_lower_forms_found,_summed_over_their_rounds": 7, "lower_forms_taken": 1, "each_cell's_fall_in_energy_eV": [0.75], "like_trials_afterwards_at_random_sites": 24, "falls_of_over_0.04_eV_in_those": []}, "note_on_the_runs": "A run of the ageing, or of its test, holds up to about 50 relaxations, of which only the longest gives the steps and atoms below. A figure in a warning there is one run's.", "run_times": ["anneals by molecular dynamics, and relaxations with a learned potential, and not DFT, 3 runs (165 atoms): 51 to 385 s each on one shared H100.", "r²SCAN relaxation of the atoms and the volume, in our DFT code, 2 runs (165 atoms): 38 to 96 s each on 16 vCPUs (AMD EPYC, Intel Xeon).", "rough r²SCAN relaxations that age the cell, in our DFT code, 200 runs (164 to 166 atoms): 132 to 3,729 s each on 8 vCPUs (AMD EPYC, Intel Xeon).", "r²SCAN relaxations of the ageing's lower forms, in our DFT code (165 atoms): 244 s on 16 vCPUs (AMD EPYC).", "permittivities by perturbation theory, in r²SCAN and then DD-PBE0, in our DFT code (165 atoms): 115 s on one H100.", "single points in r²SCAN, TASK, HSE06, HISS, DD-PBE0, DD-RSH-CAM, with the search for lower states, in our DFT code (165 atoms): 286 s on one H100.", "effective masses by perturbation theory, in r²SCAN, TASK and HSE06, in our DFT code (165 atoms): 29 s on one H100.", "r²SCAN relaxations that test the cell's ageing, in our DFT code (164 atoms): 1,834 s on 16 vCPUs (Intel Xeon)."]}